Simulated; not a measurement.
{"material": "amorphous Sb₂₂As₁₈Se₆₀", "nominal_atomic_percent": {"As": 18.0, "Sb": 22.0, "Se": 60.0}, "how_its_cells_were_made": "A learned potential (a NEP) cooled 6 melts of about 100 atoms (starting temperature 1200 K) at 0.7 K/ps, under 0.3 GPa, and another, PET-MAD, annealed them. VASP, in r²SCAN+rVV10 without spin, then relaxed each glass's atoms and volume at 0 K. The melts were cooled under a load, which was chosen to bring six trial glasses near their measured densities. So fast a quench leaves more disorder than a real glass has, and the composition may really crystallise or unmix.", "cell": "Number 4 of 6. One cell's values scatter about the glass's.", "atoms_in_the_cell": {"As": 18, "Sb": 22, "Se": 60}, "structure": {"method": "A learned potential's quench, last relaxed in r²SCAN+rVV10 by our DFT code.", "cubic_cell_side_angstrom": 14.32, "positions_angstrom": {"As": [[7.91, 6.26, 5.83], [6.1, 11.98, 14.17], [3.1, 13.95, 10.13], [3.8, 8.52, 1.36], [9.88, 3.98, 0.99], [5.75, 5.96, 7.04], [2.55, 10.87, 3.9], [0.76, 9.38, 9.04], [3.91, 10.14, 7.04], [2.28, 4.51, 9.39], [6.9, 6.2, 13.99], [5.95, 13.63, 4.86], [1.61, 1.78, 2.07], [14.01, 13.61, 3.76], [4.96, 3.3, 0.24], [2.7, 7.9, 6.78], [5.28, 5.27, 10.81], [9.63, 7.36, 10.71]], "Sb": [[12.16, 6.84, 0.97], [7.73, 1.1, 0.35], [11.84, 10.02, 11.0], [8.6, 1.97, 5.17], [8.93, 13.58, 8.17], [11.13, 4.59, 4.72], [8.79, 7.8, 2.53], [1.37, 6.19, 0.04], [10.48, 2.15, 9.88], [8.9, 12.1, 11.73], [0.25, 12.09, 11.72], [4.91, 1.73, 7.64], [11.69, 3.82, 12.62], [11.45, 10.49, 3.99], [0.21, 10.26, 1.05], [2.27, 2.03, 12.56], [11.83, 12.85, 0.58], [2.71, 4.64, 5.09], [13.35, 3.93, 7.43], [1.97, 13.35, 6.67], [7.82, 10.58, 6.15], [11.51, 7.95, 6.82]], "Se": [[2.54, 4.02, 2.56], [2.77, 13.26, 4.17], [8.07, 12.87, 0.96], [6.8, 4.84, 8.9], [10.32, 8.6, 12.68], [8.87, 8.06, 7.19], [2.93, 7.21, 4.49], [6.09, 8.73, 0.86], [8.06, 1.75, 7.72], [11.04, 7.55, 3.94], [13.46, 6.48, 13.02], [3.57, 6.53, 9.68], [13.73, 11.4, 9.18], [6.21, 7.19, 11.85], [11.16, 1.97, 5.35], [10.35, 1.58, 12.45], [9.82, 1.7, 1.82], [6.79, 7.55, 4.17], [6.94, 3.75, 13.22], [5.81, 11.3, 4.5], [6.89, 10.63, 12.36], [8.89, 10.5, 3.57], [0.48, 5.82, 8.52], [6.03, 9.42, 7.86], [12.14, 4.32, 1.91], [9.57, 10.74, 9.65], [5.32, 4.21, 5.34], [7.75, 14.03, 10.46], [11.8, 10.24, 0.91], [0.65, 9.19, 6.64], [2.73, 8.31, 13.51], [0.12, 12.92, 0.49], [12.88, 3.06, 10.42], [14.07, 1.77, 3.53], [8.4, 13.73, 4.75], [13.74, 13.57, 6.14], [4.61, 1.5, 10.26], [14.19, 9.58, 12.3], [3.03, 10.22, 9.32], [11.42, 10.62, 6.66], [1.02, 0.82, 10.57], [3.17, 10.95, 1.57], [12.03, 12.62, 12.0], [0.16, 10.59, 3.68], [2.36, 1.58, 6.78], [1.59, 4.38, 11.71], [11.88, 7.65, 9.65], [11.62, 13.26, 3.37], [9.58, 5.09, 11.5], [5.91, 1.98, 2.04], [13.64, 5.13, 5.11], [10.96, 5.0, 7.54], [11.36, 14.3, 8.78], [3.32, 13.11, 12.46], [8.4, 5.02, 2.5], [0.09, 7.33, 2.13], [5.44, 14.03, 13.03], [4.96, 5.6, 0.99], [5.37, 13.49, 7.24], [0.41, 2.42, 0.04]]}}, "density": {"method": "The volume that VASP's r²SCAN+rVV10 gave after the learned potential's quench.", "known_error": "It was about 4% under the measured density in 32 chalcogenide glasses and films.", "g_per_cm3": 4.96}, "thermal_conductivity": {"method": "Calculated by the harmonic theory of Allen and Feldman, in r²SCAN+rVV10 without spin, by our plane-wave PAW DFT code. That relaxed the cell's atoms again at its volume, to 0.003 eV/Å, and found its force constants by perturbation theory, at 300 eV and Γ. They were interpolated to 4×4×4 wavevectors. The long-ranged forces of the Born charges are left out in this cell, where the filled and empty levels at that k-point, which may be a defect's, lie within 0.5 eV, and the levels there are smeared by 0.05 eV. A mode's diffusivity sums its couplings to the others by the heat flux, and we gave that sum's delta function a Gaussian's standard deviation of 0.36 meV, which is four spacings of the lower half of the modes. The modes have Bose–Einstein statistics, and the structure is frozen at every temperature. Anharmonicity, the long free paths of sound waves, any electrons' heat and a film's interfaces are left out.", "known_error": "It usually reads low, and it failed its check on changes. For about 35 chalcogenide glasses and films at room temperature, it gave a median of about 0.75 of the measured value, and 0.6 to 1.15 for eight in ten. Most bulk selenides read about 0.7, as did Ge₂Sb₂Te₅, the best-measured film, while one laboratory's films and two Te-rich glasses mostly read high. It followed the changes among bulk Ge–Ga–Se glasses, but among like tellurides it did worse than assuming none. Other temperatures are unchecked, and many such glasses soften or crystallise below 600 K.", "cautions": ["Some of these results are doubtful; see the notes after them."], "at_300_k_w_per_m_k": 0.162, "along_x_y_and_z_at_300_k_w_per_m_k": [0.158, 0.158, 0.168], "by_temperature_w_per_m_k": {"100 K": 0.147, "150 K": 0.155, "200 K": 0.159, "250 K": 0.161, "300 K": 0.162, "400 K": 0.163, "500 K": 0.163, "600 K": 0.163}, "notes_on_the_results": {"cautions": ["In this cell, some interpolated modes away from Γ are imaginary, and are left out."]}}, "run_times": ["r²SCAN+rVV10 relaxation, perturbation theory and Allen–Feldman sums in our DFT code (100 atoms): 1,061 s on 16 vCPUs (AMD EPYC)."]}